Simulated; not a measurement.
{"formula": "Ba2Rh4Sb3As", "space_group": "P-4m2", "property": "orbital make-up of the electronic states", "method": {"name": "r²SCAN, with Löwdin's projections of the states", "program": "our DFT code", "known_error": "In our tests on 61 crystals, our DFT code and VASP agreed within 0.05 eV on a centre and 1 point on a share nine times in ten, but another choice of orbitals often changes a share by 10 to 60% of itself, and typically moves a centre by 0.1 eV, or by 0.3 for an early metal's d and 0.7 for a metal's p."}, "notes": ["Our DFT code projects the states on free atoms' orbitals, made orthogonal by Löwdin's method, and our own script averages over energy, so counts and shares are approximate.", "A shell's centre is the mean energy of the middle 80% of its filled states, over all its element's atoms, and its marks are the means around their 10% and 90% points. Its count includes its share of the bonds, so a formally empty shell has one too.", "Energies are from the Fermi level, and states are counted down to −12 eV, or −17 for Ba 5p, Sb 5s, Sb 5p, As 4s and As 4p. A shell may have gaps between its marks, so its centre is a mean and needn't be a level. Weight in a distant band can pull a mark far out, and the centre too.", "Densities of states are of both spins, and are converged to about 5%, except beside narrow peaks and in dips. Those at the Fermi level are averaged over about 0.1 eV, so beside a steep edge they take in its tail.", "The rest of the states lies in shells that aren't named, such as most elements' outer s, or in no orbital, as between the atoms. Most metals' empty p shells aren't projected on, so their neighbours' counts and shares take in part of that weight.", "The empty d shell of Ba is projected on for the shares, and not for the counts.", "The d shell of Ba is wide enough to take in part of the neighbours' states, so its weight at the Fermi level can be too high.", "These states are calculated without spin–orbit coupling, which would split Ba 5p and Sb 5p.", "The remaining notes are on the crystal's structure and ground state.", "The magnetic orders were compared without spin–orbit coupling, which is strong on Rh, and can change which is lowest."], "caution": "The crystal's structure or ground state is in some doubt; see the notes after the results.", "values": {"filled_shells": {"Ba 5p": {"electrons_per_atom": 6.0, "centre_eV": -13.23, "lower_mark_eV": -13.5, "upper_mark_eV": -11.7}, "Rh 4d": {"electrons_per_atom": 8.5, "centre_eV": -2.41, "lower_mark_eV": -4.3, "upper_mark_eV": -1.0}, "Sb 5s": {"electrons_per_atom": 1.6, "centre_eV": -9.86, "lower_mark_eV": -11.0, "upper_mark_eV": -5.9}, "Sb 5p": {"electrons_per_atom": 3.6, "centre_eV": -3.45, "lower_mark_eV": -5.4, "upper_mark_eV": -0.7}, "As 4s": {"electrons_per_atom": 1.7, "centre_eV": -11.11, "lower_mark_eV": -12.7, "upper_mark_eV": -6.5}, "As 4p": {"electrons_per_atom": 3.7, "centre_eV": -3.4, "lower_mark_eV": -6.0, "upper_mark_eV": -0.6}}, "states_at_the_fermi_level_per_eV_per_atom": 0.53, "mean_states_per_eV_per_atom_in_ranges_from_the_fermi_level": {"−1.5 to 0 eV": 0.67, "−0.3 to 0 eV": 0.57, "0 to 0.3 eV": 0.61, "0 to 1.5 eV": 0.46}, "shares_at_the_fermi_level_percent": {"Rh 4d": 46, "Sb 5p": 25, "Ba 5d": 16, "As 4p": 5, "Sb 5s": 2, "As 4s": 1, "the rest": 6}, "states_at_the_fermi_level_per_eV_per_atom_of_its_element": {"Ba 5d": 0.42, "Rh 4d": 0.61, "Sb 5s": 0.032, "Sb 5p": 0.44, "As 4s": 0.047, "As 4p": 0.27}}, "structure": {"cell": {"a": 4.621, "c": 10.538}, "sites": [["Ba", "2g", 0, 0.5, 0.2579], ["Rh", "1a", 0, 0, 0], ["Rh", "1b", 0.5, 0.5, 0], ["Rh", "2g", 0, 0.5, 0.6121], ["Sb", "1c", 0.5, 0.5, 0.5], ["Sb", "2g", 0, 0.5, 0.8725], ["As", "1d", 0, 0, 0.5]], "relaxed_in": "r²SCAN", "starting_structure": "a calculated one from the Alexandria database"}, "ground_state": {"method": "r²SCAN", "program": "our DFT code", "energy_above_hull_meV_per_atom": 72, "magnetic_order": "ferromagnetic", "kind_of_order_is_decided_in_this_method": false}, "notes_on_the_results": {"notes": ["Within 1.5 eV of the Fermi level the density of states, per eV and atom and averaged over about 0.1 eV, is highest (0.82) at the lower end of that range. Within 1.5 eV of the Fermi level it is lowest (0.28) at +1.20 eV.", "The remaining notes are on the crystal's structure and ground state.", "The magnetic order is undecided, since the lowest states are too close to rank with confidence. DFT often gives a metal weak moments that the real one lacks, so this one's may not be real."]}, "run_times": {"this_property": ["Our DFT code, r²SCAN single point with density of states, 2 runs (10 atoms, 256 k-points, 1,372-point k-mesh for the density of states, spin-polarised): 87 to 92 s each on 16 vCPUs (AMD EPYC).", "Of these, the runs added for the analysis of the shells (methods run: r²SCAN) used 23 vCPU-minutes.", "Of these, the runs added for the analysis of the Fermi level (methods run: r²SCAN) used 25 vCPU-minutes.", "A calculation may also rest on runs that weren't added for it."]}}